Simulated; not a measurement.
{"formula": "Cs3KAu2O", "space_group": "Immm", "property": "relaxed structure and formation energy", "method": {"name": "r²SCAN", "program": "our DFT code", "known_error": "On alloys and other crystals with few anions or none in our tests, it missed measured formation enthalpies by 0.05 eV per atom and volumes by 1.5% on average. Its competing phases and elements may have used any of our builds. Put on one zero, their energies agreed within 0.13 meV per atom in nine of ten, but about one magnetic run in fifty ended in another state."}, "notes": ["A learned potential took the relaxation's first steps, and DFT finished it. No distortion of lower symmetry was looked for, except any that an order of spins or orbitals brings, so the crystal may be unstable against one.", "The values with spin–orbit coupling rest on a further run, with no atom moved. All the others leave it out. In our tests on six compounds, our DFT code and VASP differed by 0.01 eV per atom on average in the coupling's effect on the formation energy.", "The hull is built from a list of measured and predicted phases of these elements, in the same method. Most of those were relaxed by a learned potential and then loosely by DFT, which in a few left the potential's cell as it was.", "In our tests the cohesive energies of 22 transition metals missed by 0.4 eV per atom on average, and a compound carries its elements' errors in proportion.", "A label such as Cs1 counts that element's sites, in the structure's order.", "The formation energy is relative to bcc Cs, bcc K, fcc Au and O₂ molecules.", "Our list of phases has no other structure of this formula, so none was compared.", "In an intermetallic compound, boride, carbide or silicide of a transition metal, the gap in r²SCAN can be too wide as well as too narrow."], "caution": "Some of these results are doubtful; see the notes after them.", "values": {"formation_energy_eV_per_atom": -0.673, "energy_above_hull_meV_per_atom": 43, "cohesive_energy_eV_per_atom": 2.47, "band_gap_eV": 0.49, "gap_is_direct": false, "least_direct_gap_eV": 0.68, "density_g_per_cm3": 5.1, "volume_Å3_per_atom": 39.42, "magnetic_order": "none", "formation_energy_with_spin_orbit_eV_per_atom": -0.638, "band_gap_with_spin_orbit_eV": 0.45, "least_direct_gap_with_spin_orbit_eV": 0.63, "dimensions_of_bonding": 3, "is_polar": false, "nearest_neighbours_Å": {"K–O": 2.64, "Cs–O": 2.8, "Cs–Au": 3.65}, "neighbours": {"Cs1": "2 O at 2.88 Å (180° apart) and 4 Au at 3.65 Å", "Cs2": "1 O at 2.80 Å, 5 Au (1 at 3.74 and 4 at 3.92 Å) and 2 K at 3.85 Å", "K": "2 O at 2.64 Å (180° apart) and 4 Au at 3.82 Å", "Au": "7 Cs (2 at 3.65, 1 at 3.74 and 4 at 3.92 Å) and 2 K at 3.82 Å", "O": "2 K at 2.64 Å and 4 Cs (2 at 2.80 and 2 at 2.88 Å) [OK₂Cs₄ octahedron]"}, "lowest_mixture_of_other_formulas": [{"formula": "Cs6Au4O", "space_group": "P4/mnc", "share_of_atoms": 0.786, "formation_energy_eV_per_atom": -0.594, "structure_is_by_analogy": true}, {"formula": "K2O", "space_group": "Fm-3m", "share_of_atoms": 0.214, "formation_energy_eV_per_atom": -1.167, "structure_is_from": "the Materials Project"}], "energy_above_that_mixture_meV_per_atom": 43}, "structure": {"cell": {"a": 5.285, "b": 5.765, "c": 18.114}, "sites": [["Cs", "2a", 0, 0, 0], ["Cs", "4j", 0.5, 0, 0.3454], ["K", "2c", 0.5, 0.5, 0], ["Au", "4j", 0.5, 0, 0.1388], ["O", "2d", 0.5, 0, 0.5]], "relaxed_in": "r²SCAN", "before_relaxation": {"source": "a calculated one from the Alexandria database", "space_group": "Immm", "cell": {"a": 5.381, "b": 5.897, "c": 18.509}, "sites": [["Cs", "2a", 0, 0, 0], ["Cs", "4j", 0.5, 0, 0.3463], ["K", "2c", 0.5, 0.5, 0], ["Au", "4j", 0.5, 0, 0.1398], ["O", "2d", 0.5, 0, 0.5]]}}, "notes_on_the_results": {"notes": ["With a gap as narrow as this crystal's, r²SCAN can put the wrong valley lowest, as it does in Ge.", "No moments survive from a start with parallel spins.", "The band gap is indirect, from Γ to a point near k = (0, 0.5, 0). The least direct gap lies at the zone-boundary point k = (0.5, 0, 0.5). Here k is in the reciprocal axes of the conventional cell."]}, "run_times": {"relaxation_and_ground_state": ["The learned potential PET-MAD, first guess at the structure, which DFT may not use (7 atoms): 16 s on 4 vCPUs (AMD EPYC).", "Our DFT code, r²SCAN single point, 3 runs (7 atoms): from 5 s (48 k-points) to 12 s (192 k-points) on 4 vCPUs (AMD EPYC), summing to 27 s.", "Our DFT code, r²SCAN relaxation (7 atoms, 72 k-points, 5 steps): 14 s on 4 vCPUs (AMD EPYC).", "Our DFT code, r²SCAN relaxation (7 atoms, 147 k-points, 2 steps): 8 s on 16 vCPUs (Intel Xeon).", "Our DFT code, r²SCAN single point with band energies, 2 runs (7 atoms, 120 k-points): 10 s (bands at 37 k-points) and 15 s (bands at 92 k-points) on 4 vCPUs (AMD EPYC).", "Our DFT code, r²SCAN+SOC single point with band energies (7 atoms, 48 k-points, bands at 10 k-points): 5 s on 16 vCPUs (AMD EPYC).", "Together these used 8.9 vCPU-minutes."]}}